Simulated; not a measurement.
{"formula": "ScCo4Sn4Ge2", "space_group": "I-42m", "property": "relaxed structure and formation energy", "method": {"name": "r²SCAN", "program": "dft", "known_error": "On magnetic metals in our tests, it missed measured formation enthalpies by 0.08 eV per atom and volumes by 2% on average. Its competing phases and elements may have used any of our builds. Put on one zero, their energies agreed within 0.13 meV per atom in nine of ten, but about one magnetic run in fifty ended in another state."}, "notes": ["A learned potential took the relaxation's first steps, and DFT finished it. No distortion of lower symmetry was looked for, except any that an order of spins or orbitals brings, so the crystal may be unstable against one.", "The values with spin–orbit coupling rest on a further run, with no atom moved and the spins started along c. All the others leave it out.", "The hull is built from a list of measured and predicted phases of these elements, in the same method. Most of those were relaxed by a learned potential and then loosely by DFT, which in a few left the potential's cell as it was.", "In our tests the cohesive energies of 22 transition metals missed by 0.4 eV per atom on average, and a compound carries its elements' errors in proportion.", "The states at the Fermi level are averaged over about 0.1 eV.", "Our list of phases has no other structure of this formula, so none was compared.", "r²SCAN puts the magnetic metals Cr, Fe and Co too low in energy beside many of their compounds, so one that has been made can seem unstable, most of all where that element is among its competing phases. In our tests, the formation energies of CoSb, Co₂P, Zr₂Co, HfCo₂, FeGe, FeSi and Cr₃Si lay about 0.1 to 0.2 eV per atom above measured ones, but those of Pt's alloys with Cr or Fe (CrPt₃, FePt, FePt₃ and Fe₃Pt) lay about as far below. r²SCAN puts grey tin, the reference for Sn, about 0.1 eV per atom too far below white tin, the metal (against the real difference in Mehl et al., arXiv:2010.07168). So a metal's formation energy can be about 0.1 eV too high for each Sn atom, as our fit to measured intermetallics also finds, with a wide scatter. That changes its energy above the hull only where elemental Sn is a competing phase."], "caution": "Some of these results are doubtful; see the notes after them.", "values": {"formation_energy_eV_per_atom": -0.132, "energy_above_hull_meV_per_atom": 84, "cohesive_energy_eV_per_atom": 4.11, "band_gap_eV": 0.0, "states_at_fermi_level_per_eV_per_atom": 0.44, "unenhanced_sommerfeld_coefficient_mJ_per_K2_per_mol_of_atoms": 1.04, "density_g_per_cm3": 8.04, "volume_Å3_per_atom": 16.91, "magnetic_order": "ferromagnetic", "kind_of_order_is_decided_in_this_method": true, "net_moment_μB_per_formula_unit": 1.07, "formation_energy_with_spin_orbit_eV_per_atom": -0.131, "band_gap_with_spin_orbit_eV": 0.0, "states_at_fermi_level_with_spin_orbit_per_eV_per_atom": 0.44, "dimensions_of_bonding": 3, "is_polar": false, "nearest_neighbours_Å": {"Co–Ge": 2.38, "Co–Sn": 2.47, "Sc–Co": 2.87}, "neighbours": {"Sc": "4 Co at 2.87 Å, 4 Ge at 3.14 Å and 8 Sn (4 at 3.14 and 4 at 3.52 Å)", "Co": "2 Ge at 2.38 Å, 4 Sn (1 at 2.47, 1 at 2.60 and 2 at 2.62 Å), 2 Co at 2.63 Å and 1 Sc at 2.87 Å", "Sn": "4 Co (1 at 2.47, 1 at 2.60 and 2 at 2.62 Å), 2 Ge at 3.05 Å, 5 Sn (1 at 3.06 and 4 at 3.38 Å) and 2 Sc at 3.14 and 3.52 Å", "Ge": "4 Co at 2.38 Å, 4 Sn at 3.05 Å and 2 Sc at 3.14 Å"}, "lowest_mixture_of_other_formulas": [{"formula": "Sc4Co7Ge6", "space_group": "Im-3m", "share_of_atoms": 0.386, "formation_energy_eV_per_atom": -0.536, "structure_is_from": "the Materials Project"}, {"formula": "Sn", "share_of_atoms": 0.364}, {"formula": "Co", "share_of_atoms": 0.159}, {"formula": "CoGe", "space_group": "Pnma", "share_of_atoms": 0.091, "formation_energy_eV_per_atom": -0.104, "structure_is_by_analogy": true}], "energy_above_that_mixture_meV_per_atom": 84}, "structure": {"cell": {"a": 6.277, "c": 9.439}, "sites": [["Sc", "2a", 0, 0, 0], ["Co", "8i", 0.1846, 0.1846, 0.4338], ["Sn", "8i", 0.1723, 0.1723, 0.7094], ["Ge", "4c", 0, 0.5, 0]], "relaxed_in": "r²SCAN", "before_relaxation": {"source": "a calculated one from the Open Quantum Materials Database", "space_group": "I-42m", "cell": {"a": 6.324, "c": 9.543}, "sites": [["Sc", "2a", 0, 0, 0], ["Co", "8i", 0.1837, 0.1837, 0.4346], ["Sn", "8i", 0.1729, 0.1729, 0.7106], ["Ge", "4c", 0, 0.5, 0]]}}, "notes_on_the_results": {"notes": ["The formation energy is relative to hcp Sc (ferromagnetic in r²SCAN, unlike the real metal; the moments lower that metal by about 40 meV per Sc atom), ferromagnetic fcc Co (lower in r²SCAN than its usual form), grey Sn and diamond Ge.", "DFT often gives a metal weak moments that the real one lacks, so this one's may not be real."]}, "run_times": {"relaxation_and_ground_state": ["The learned potential PET-OMat, first guess at the structure, which DFT may not use (11 atoms): 8 s on 4 vCPUs (Intel Xeon).", "r²SCAN single point, 5 runs (11 atoms): from 15 s (245 k-points, light settings) to 35 s (300 k-points, spin-polarised, light settings) on 4 vCPUs (AMD EPYC), summing to 2.1 min.", "r²SCAN single point, 6 runs (spin-polarised): from 18 s (11 atoms, 432 k-points, light settings) to 72 s (22 atoms, 150 k-points, light settings) on 16 vCPUs (AMD EPYC), summing to 3.8 min.", "r²SCAN relaxation, 2 runs (11 atoms): 16 s (8×8×8 k-mesh, 3 steps) and 25 s (200 k-points, spin-polarised, 6 steps) on 16 vCPUs (AMD EPYC).", "r²SCAN single point (11 atoms, 245 k-points, spin-polarised, light settings): 4.3 min on 4 vCPUs (AMD EPYC).", "r²SCAN single point, 2 runs (spin-polarised, light settings): 90 s (11 atoms, 245 k-points) and 10 min (22 atoms, 216 k-points) on 16 vCPUs (AMD EPYC).", "r²SCAN single point with band energies (11 atoms, 8×8×8 k-mesh, bands at 114 k-points, spin-polarised): 34 s on 16 vCPUs (AMD EPYC).", "r²SCAN single point with density of states (11 atoms, 5×5×5 k-mesh, 10×10×10 k-mesh for the density of states, spin-polarised): 17 s on 16 vCPUs (AMD EPYC).", "r²SCAN+SOC single point with density of states (11 atoms, 5×5×5 k-mesh, 10×10×10 k-mesh for the density of states): 58 s on 16 vCPUs (AMD EPYC).", "Together these used 5.2 vCPU-hours."]}}